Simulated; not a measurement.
{"formula": "CsK2TlI4", "space_group": "P2/m", "property": "refractive index and optical absorption", "method": {"name": "r²SCAN with spin–orbit coupling, by independent particles, with the shift that would give HSE06's gap without the coupling, and without excitons, local fields or phonons", "program": "dft", "known_error": "In our tests it missed 15 measured gaps of compounds of Tl, Pb or Bi by 0.4 eV on average, mostly too low, and eight refractive indices were 4% too high."}, "notes": ["Each transition is smeared by 0.1 eV, which limits how well an onset is placed.", "In our tests on five halides of Tl or Pb, HSE06's gap with the coupling was 0.4 to 1.0 eV narrower than the measured one.", "The remaining notes are on the crystal's structure and ground state.", "Without spin–orbit coupling, the gap in r²SCAN+rVV10 of a halide of Tl or Pb is typically about 10% too narrow.", "With spin–orbit coupling a gap in r²SCAN+rVV10 is usually too narrow, so it needn't be nearer the real one than the gap without."], "values": {"refractive_index_at_long_wavelengths": 1.87, "electronic_permittivity": 3.51, "refractive_index_at_589_nm": 1.95, "refractive_index_at_589_nm_by_polarisation": {"nearly perpendicular to the bc plane": 1.94, "along b": 1.95, "at 8° from c": 1.96}, "birefringence_at_long_wavelengths": 0.023, "birefringence_at_589_nm": 0.03, "abbe_number": 16, "onset_of_direct_absorption_at_1_per_μm_eV": 3.84, "onset_above_band_gap_eV": 0.04, "onset_of_direct_absorption_at_10_per_μm_eV": 4.02, "direct_absorption_at_589_nm_per_μm": 0, "efficiency_of_an_ideal_solar_cell_0.5_μm_thick_by_direct_absorption_percent": 0.2}, "structure": {"cell": {"a": 8.752, "b": 5.037, "c": 8.839, "beta": 109.12}, "sites": [["Cs", "1a", 0, 0, 0], ["K", "1f", 0, 0.5, 0.5], ["K", "1g", 0.5, 0, 0.5], ["Tl", "1e", 0.5, 0.5, 0], ["I", "2m", 0.2596, 0, 0.7415], ["I", "2n", 0.2692, 0.5, 0.2681]], "relaxed_in": "r²SCAN+rVV10", "starting_structure": "a calculated one from the Alexandria database"}, "ground_state": {"method": "r²SCAN+rVV10", "program": "dft", "energy_above_hull_meV_per_atom": 30, "magnetic_order": "none"}, "notes_on_the_results": {"notes": ["Every transition is moved up by 0.35 eV, which without the coupling would make the least direct gap 4.31 eV, as in HSE06. The coupling narrows r²SCAN's least direct gap by 0.48 eV, to 3.49 eV, which the shift makes 3.84 eV. It narrows r²SCAN's band gap by 0.43 eV, and the same change turns the 4.22 eV in HSE06 into 3.80 eV.", "All polarisations reach 1 per μm together, at 3.84 eV.", "Up to 11 eV, the mean ε₂, smoothed by 0.1 eV, has peaks of 2.9 at 4.4 eV and 4.2 at 8.3 eV.", "Without the coupling, by the same functional and shift, absorption would reach 1 per μm at 4.32 eV, which is 0.10 eV above its band gap of 4.22 eV; the spread between polarisations would be 0.24 eV; the index at 589 nm would be 1.92; the Abbe number would be 18.9; a film's efficiency would be 0.0%."]}, "run_times": {"this_property": ["r²SCAN single point, 2 runs (8 atoms): 10 s (32 k-points) and 23 s (120 k-points) on 4 vCPUs (Intel Xeon).", "r²SCAN single point with band energies, 2 runs (8 atoms, 32 k-points): 16 s (bands at 11 k-points) and 23 s (bands at 47 k-points) on 4 vCPUs (Intel Xeon).", "HSE06 single point with band energies (8 atoms, 18 k-points, bands at 6 k-points): 16 s on 16 vCPUs (Intel Xeon).", "r²SCAN+SOC single point with band energies (8 atoms, 32 k-points, with a search for the band edges over many further k-points): 19 s on 16 vCPUs (Intel Xeon).", "r²SCAN+SOC single point with independent-particle optics (8 atoms, 45 k-points, 1,215-point k-mesh for the optics, 230 bands): 10 min on 16 vCPUs (Intel Xeon).", "r²SCAN single point with independent-particle optics (8 atoms, 45 k-points, 1,215-point k-mesh for the optics, 115 bands): 87 s on 16 vCPUs (Intel Xeon).", "r²SCAN single point with independent-particle optics (8 atoms, 54 k-points, 115 bands, k·p interpolation between the k-points): 65 s on 4 vCPUs (Intel Xeon).", "Together these used 3.5 vCPU-hours."]}}